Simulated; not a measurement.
{"formula": "SrLu2O4", "space_group": "Cmcm", "property": "barrier to an ion's migration", "of": {"ion": "O", "charge": -2, "mechanism": "vacancy", "path": "the easiest"}, "method": {"name": "HSE06 in a supercell, on paths from nudged elastic bands in the learned potential PET-MAD", "program": "The DFT code, with UPET 0.3.1 and ASE 3.30 for the paths", "known_error": "In our tests on 21 barriers of charged defects in insulators, nearly all of them vacancies, HSE06 missed the measured one by 0.16 eV on average and was too low in 17, where r²SCAN missed by 0.13 eV."}, "notes": ["The barrier is the least energy, above the lowest form of one isolated vacancy, at which the hops that were found join into an endless path. The energy to make the vacancy, its binding to other defects, and zero-point motion are left out.", "The supercell has 70 atoms and repeats every 9.9 Å, with the crystal's lattice held. The vacancy is made by removing O²⁻, against a uniform background charge, so no polaron goes with it. The lattice is r²SCAN's, and HSE06's own could give another barrier. The potential has no notion of charge, so its own energies may be those of another charge.", "The potential's own figures come from structures that the learned potential PET-MAD relaxed and DFT didn't. The potential was trained on r²SCAN, and has no notion of charge.", "HSE06 samples the supercell's whole zone with one special k-point.", "Within one search, any second potential only recalculates the energies, with no atom moved, and its figures aren't given here.", "An element's sites are numbered in the order in which the structure lists them.", "The search follows a limited number of forms and hops, and can miss a lower path.", "Fixed settings of the search for hops, unless a run says otherwise: BFGS relaxes the defect's forms to 0.015 eV/Å or for 150 steps, whichever comes first. Each hop is first relaxed halfway along, in up to 5 of the roomiest ways past the atoms in between. Only hops that may bear on a barrier, and a few more, get a band, by one of those ways. Another way gets one only if its middle lies below that band's top, so a lower way can be missed. A band starts with 5 to 9 images between its ends, and has springs of 1 eV/Å² and the improved tangent. FIRE moves it to 0.3 eV/Å or for 25 steps, and then, with its top image climbing and looser limits for the others, to 0.04 eV/Å or for 80 steps. A band that passes a resting place is split there. A top image that hasn't settled is then moved on its own, by BFGS. A hop is given up if its ends relax to other places, if over 0.12 eV/Å is left on its top image, or if an atom jumps over 2.2 Å between images. In a larger cell BFGS relaxes each form and saddle to 0.01 eV/Å or for 110 steps, with a saddle kept from moving along its unstable mode, or along its band if none is found. It counts as lost there if its fastest atom's distance to one of its 4 nearest neighbours changes by over 0.3 Å. Any band still running 120 minutes into the search is stopped, and so is any relaxation at 180 minutes.", "Fixed settings of the denser bands in PET-MAD: up to 12 hops that still have no saddle, and may decide the easiest path or the barrier that was asked for, get such bands from two starts, and keep the lower. Those have 7 to 35 images between their ends, whatever number the run has set, and springs of 5 eV/Å². FIRE moves them whole for up to 250 steps, and only then do their top images climb, by BFGS. They are given up 220 minutes into the search, and in this potential the search's other two limits on time are 180 minutes longer than usual.", "Fixed settings of DFT's correction of a hop: it takes up to 10 quasi-Newton steps, which start from the potential's force constants and move no atom over 0.2 Å. They end once the next is predicted to change the energy by under 0.02 eV, or 0.06 after the last that is allowed, and that change is added. A saddle whose first forces reach 0.15 eV/Å (rms) is also tested by a step off it, if any step is left. HSE06 takes its own such steps after the semilocal functional's, from that one's geometry and force constants wherever it has settled the cell.", "The remaining notes are on the crystal's structure and ground state.", "The gap in r²SCAN is typically 20 to 30% too narrow, by our tests."], "caution": "Some of these results are doubtful; see the notes after them.", "values": {"barrier_eV": 1.3, "path_crosses_the_crystal": "along a", "hops_calculated_in_DFT": [{"between": "O3 and O3", "length_Å": 2.9, "saddle_above_the_lowest_form_eV": 1.3}, {"between": "O2 and O3", "length_Å": 3.24, "saddle_above_the_lowest_form_eV": 1.55}, {"between": "O2 and O2", "length_Å": 3.3, "direction": "along a", "saddle_above_the_lowest_form_eV": 1.57}, {"between": "O2 and O1", "length_Å": 3.25, "saddle_above_the_lowest_form_eV": 2.32}], "energy_above_the_lowest_form_eV": {"O2": 0.0, "O3": 0.35, "O1": 1.33}, "neighbours_of_the_moving_ion": {"at_the_limiting_saddle": "2 Lu at 2.05 Å and 4 O at 2.80 to 2.92 Å", "nearest_other_atom_there": "Lu at 2.92 Å", "nearest_Lu_there_had_they_not_moved": "1.71 Å", "nearest_Lu_when_it_is_on_its_lattice_site": "3 at 2.21 to 2.27 Å"}, "by_the_learned_potential_alone": {"barrier_without_size_correction_eV": null, "energies_along_the_limiting_hop_without_size_correction_eV": [0.3, 0.89, 1.63, 2.01, 1.56, 0.82, 0.32], "limiting_hop_bows_by_Å": 0.0}}, "structure": {"cell": {"a": 3.295, "b": 10.907, "c": 10.968}, "sites": [["Sr", "4c", 0, 0.113, 0.25], ["Lu", "8f", 0, 0.3667, 0.0721], ["O", "4a", 0, 0, 0], ["O", "4c", 0, 0.4487, 0.25], ["O", "8f", 0, 0.2639, 0.6077]], "relaxed_in": "r²SCAN", "starting_structure": "a calculated one from the Materials Project"}, "ground_state": {"method": "r²SCAN", "program": "dft", "energy_above_hull_meV_per_atom": 33, "magnetic_order": "none"}, "notes_on_the_results": {"notes": ["As the potential relaxes it in this supercell, without DFT, the vacancy is lowest at O2. It is 0.30 eV higher at O3 and 0.63 eV higher at O1.", "The search found no way from O2 onto the endless path that is as low as the path itself, whose forms lie about 0.3 eV or more above that one. That difference is part of the barrier, which therefore suits vacancies that have had time to settle among their forms. One that is already on the path moves more easily.", "The barrier isn't corrected for the strain between the defect and its periodic copies, which is often worth 0.1 eV. The potential's correction, from a cell of 280 atoms (15.5 Å), wasn't applied, since the potential misses HSE06's energy for a form or saddle here by over 0.2 eV. With the larger cell's energies, the potential's own barrier would go from 2.01 to 1.24 eV. No elastic band was run there, and its forms and saddles were only relaxed again, so one of them may have turned into another. By a sum over point charges, the charge's interaction with its copies makes the barrier too high by about 0.4 eV divided by the static permittivity, which wasn't calculated.", "For comparison, r²SCAN by the DFT code puts the limiting saddle 1.34 eV above the same form of the vacancy, in the same supercell, where HSE06 has 1.30.", "On the vacancy and the saddle as r²SCAN had relaxed them, HSE06 found forces of 0.08 and 0.07 eV/Å (rms), for which the change from relaxing, under 0.02 eV, was only estimated.", "Of 11 candidate hops, the potential has a finished band for 9. With no correction for the cell's size, it has the limiting hop's top at 2.01 eV. The lowest hops that this calculation left to the potential are one from O2 to O3, of 3.50 Å along ⟨021⟩, with its top at 2.05 eV; one from O3 to O3, of 3.30 Å along a, at 2.53 eV; one from O3 to O3, of 3.12 Å along c, at 2.60 eV. Those with no finished band include one from O1 to O1, of 3.30 Å along a, whose roughly relaxed middle lies at 3.19 eV.", "HSE06's barrier was sought only for the easiest path. In the semilocal functional, the easiest path takes 1.34 eV, and joining hops into one network in all three directions takes 1.61 eV, by a calculation that rests partly on structures which only the potential relaxed.", "The potential's own barrier has no value, since the top of a hop that may decide the barrier changes from 2.01 to 1.24 eV between supercells of 70 and 280 atoms. Taken as they stand, its energies give 2.01 eV in this supercell.", "The remaining notes are on the crystal's structure and ground state.", "The crystal lies 33 meV per atom above another structure of this formula, one from the Materials Project in space group Pnma."]}, "run_times": {"this_property": ["HSE06 single point, 11 runs: from 10 s (14 atoms, 20 k-points) to 70 s (69 atoms, 1 k-point, charged cell) on 16 vCPUs (AMD EPYC), summing to 9.0 min.", "r²SCAN single point, 24 runs: from 7 s (14 atoms, 20 k-points) to 36 s (69 atoms, 1 k-point, charged cell) on 4 vCPUs (AMD EPYC), summing to 12 min.", "The learned potential PET-MAD, relaxations and nudged elastic bands for a vacancy's hops, then single points of the smaller cell in PET-OMat (69 atoms, at least 9 paths, minima and saddles relaxed again with 279 atoms): 5.9 min on 16 vCPUs (AMD EPYC).", "The learned potential PET-MAD, finite-difference Hessian to precondition DFT's steps, 7 runs (69 atoms): 36 to 47 s each on 4 vCPUs (Intel Xeon), summing to 4.8 min.", "Together these used 5.1 vCPU-hours."]}}